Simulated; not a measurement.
{"formula": "LuTiO3Cl", "space_group": "C2/m", "property": "spin–orbit splittings at the band edges", "method": {"name": "r²SCAN with spin–orbit coupling", "program": "dft", "known_error": "In our tests on 11 semiconductors with no atom heavier than tellurium, r²SCAN's split-off energies were typically 5% under the measured ones (in Carrier and Wei, arXiv:cond-mat/0403409), while its gaps are usually too narrow, and its spin splittings have had only one test against measurement (Sakano et al., arXiv:1205.3005)."}, "notes": ["The bands, and so the gap, were made self-consistent with spin–orbit coupling, with no atom moved.", "The crystal has an inversion, which with time reversal keeps every level twofold, so no band's spins are split.", "r²SCAN puts lutetium's filled 4f level too high, so it may form the valence top here or mix into it, where a real crystal's doesn't.", "Coordinates of k are in the reciprocal axes of the conventional cell.", "The remaining notes are on the crystal's structure and ground state.", "In a wide-gap oxide of Ti, V, Nb, Ta, Mo or W, the gap in r²SCAN is typically 0 to 15% below the measured edge of absorption, by our tests."], "values": {"r²SCAN_gap_without_the_coupling_eV": 3.59, "r²SCAN_gap_with_the_coupling_eV": 3.55, "valence_top_at": "near k = (0.5, 0, −0.54)", "conduction_bottom_at": "zone-boundary point k = (1, 0, 0)", "valence_spin_splitting_meV": 0, "valence_spin_splitting_coefficient_α_eV_Å": 0, "conduction_spin_splitting_meV": 0, "conduction_spin_splitting_coefficient_α_eV_Å": 0}, "structure": {"cell": {"a": 9.798, "b": 3.832, "c": 9.617, "beta": 106.55}, "sites": [["Lu", "4i", 0.2262, 0, 0.2034], ["Ti", "4i", 0.3824, 0, 0.5731], ["O", "4i", 0.1692, 0, 0.4333], ["O", "4i", 0.3484, 0, 0.7542], ["O", "4i", 0.422, 0, 0.3734], ["Cl", "4i", 0.1141, 0, 0.9066]], "relaxed_in": "r²SCAN", "starting_structure": "a calculated one from the Materials Project"}, "ground_state": {"method": "r²SCAN", "program": "dft", "energy_above_hull_meV_per_atom": 0, "magnetic_order": "none"}, "notes_on_the_results": {"notes": ["Without the coupling, neither edge is a threefold level that lies clear of the other bands, so no split-off energy is given."]}, "run_times": {"this_property": ["r²SCAN+SOC single point with band energies (12 atoms, 48 k-points, with a search for the band edges over many further k-points): 11 s on 16 vCPUs (Intel Xeon)."]}}